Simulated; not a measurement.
{"fragment": "CO", "formula": "CO", "covered_by": "O*, 12 in the cell, or 8.9 a nm²", "face": "Ru(10-15)", "about": "Part of a network of reactions for the thermal atomic layer deposition of Ru on itself. The slab was cut from the crystal at rev-vdW-DF2's lattice (a = 2.711, c = 4.276 Å), and is 7.2 Å thick, with its lowest 50% of atoms held. It has narrow (0001) terraces, between steps of both close-packed sorts. In rev-vdW-DF2's tests of this slab with Cl, CO and an adatom, a finer k-mesh than the energies' moved an energy of adsorption by up to 0.01 eV (0.6%), a wider cell (where the site was the same) by 0.01 eV (0.6%), and more held layers by 0.13 eV (7.0%), where the percentages are of those energies' mean size.", "method": "Plane-wave PAW DFT in our DFT code. rev-vdW-DF2 made the structures and vibrations, from starts that learned potentials proposed, and r²SCAN+rVV10, optB88-vdW and RPBE are single points on those structures. optB88-vdW is close kin to rev-vdW-DF2, so their agreement shows little. RPBE has no dispersion, so it binds large fragments too weakly, to the slab and to each other. A star marks what is adsorbed. Energies are electronic, with no zero-point energy unless they say so. PET-MAD ran with D3 dispersion. The slab is Ru80, with its lowest 40 atoms held, in a cell of 1.35 nm² by 22.5 Å, with a dipole correction. Its k-mesh is 2×2 shifted for structures and 3×3 for energies, which are extrapolated from a Gaussian smearing of 0.2 eV. Each energy had a search for lower electronic states. rev-vdW-DF2's also tested for a magnet, and the other methods have spin only where it found one. In a bond or a structure the slab's atoms are marked (s) and the layer's (l), and z is from the slab's highest atom under the layer alone. Atoms count as bonded within 1.22 times the sum of their covalent radii plus 0.1 Å, and hollows of different stacking aren't told apart. Wavenumbers are with the slab held still, so by the reduced mass the stretch of a bond to one of its atoms is too low, by up to about half where that atom is much the lighter. The layer is held still too, so the stretch of a heavy atom's bond to one of its light atoms can be several times too low. The layer's copies are spectators, and whatever the equation names is added to them. Every structure has that same count, which stay whole on the slab but are arranged anew, and its energy is taken against the layer alone, as its own search arranged it, which needn't be the lowest way. What is added can squeeze the spectators into the rest of a small cell, which can cost more than on a wide face at this coverage. Only a metal atom that is added, bare or in a complex, may bond to spectators, and not if one of its ligands is their like. Any other bond to one counts as another species, and so as another step. Whether such a layer would form, or last at a process's temperature, isn't tested here.", "the_layer_alone_in_rev-vdW-DF2": {"copies_by_their_bonds": {"O to 3 Ru": 8, "O to 2 Ru": 4}}, "known_errors": ["Against 9 binding energies of H, O and small molecules on Ru, Rh and Ir, derived from measurements, the mean absolute error was 0.33 eV (29% of the mean size) in rev-vdW-DF2, 0.49 (43%) in r²SCAN+rVV10, 0.33 (29%) in optB88-vdW and 0.29 (25%) in RPBE. In rev-vdW-DF2, all of them were too strong. RPBE's error is mostly that of NH₃ and two alkanes, which it binds too weakly or not at all. In rev-vdW-DF2, 7 differences between them of over 0.2 eV (0.61 on average) were 25% off, and 100% had the right sign. So rev-vdW-DF2 missed our pass mark (0.2 eV and 25%, with differences under 50% off and 85% right in sign). Trends between faces are barely tested. No measured case had a halogen, a precursor or a large ligand, or was on Mo or a compound.", "That check is of clean faces. Among spectators only two values were checked, water's binding among O on Ru and CO's barrier to burning among O on Rh (with 0.44 of a layer, against the measured 0.5), and the mean absolute error was 0.18 eV (20% of the mean size) in rev-vdW-DF2, 0.33 (37%) in r²SCAN+rVV10, 0.18 (21%) in optB88-vdW and 0.27 (30%) in RPBE. These are too few for a pass.", "A lower arrangement may exist. A fragment that is no step's reactant has seldom had such a start.", "Of 161 random states and tops on covered faces, a search twice as long from another seed found one lower by over 0.1 eV for 29 (18%), by 1.12 eV at most, and only a higher one for 25. It found one for 1 of the 2 that had none.", "In 14 random cases with no spin in the narrower cells, VASP's r²SCAN+rVV10 gave the saddles' heights over their two ends within 0.008 eV of this program's on average (1.0% of their mean size), and 0.04 eV at worst."], "search": "The learned potential PET-MAD relaxed 64 starts, and then 32 changes to the lowest. Another learned potential relaxed the lowest again. DFT relaxed 5 of the proposed structures.", "reaction": "CO(g) → CO*", "its_energy_eV": {"covered": {"rev-vdW-DF2": -1.47, "r²SCAN+rVV10": -1.65, "optB88-vdW": -1.46, "RPBE": -0.99, "range": "0.66 eV, 47% of their mean size (0.19 eV without RPBE)", "signs": "agree"}, "clean": {"rev-vdW-DF2": -2.17, "r²SCAN+rVV10": -2.4, "optB88-vdW": -2.03, "RPBE": -1.42}}, "rise_from_the_clean_face_eV": {"rev-vdW-DF2": 0.7, "r²SCAN+rVV10": 0.75, "optB88-vdW": 0.57, "RPBE": 0.43, "range": "0.32 eV, 52% of their mean size (0.18 eV without RPBE)", "signs": "agree"}, "in_rev-vdW-DF2": {"bonded": "C to 1 Ru", "bonded_on_the_clean_face": "C to 3 Ru; O to 2 Ru", "bonds_to_the_slab_Å": {"C1–Ru(s)": [1.91]}, "own_bonds_Å": {"C1–O2": 1.15}, "bader_charge_e": -0.07, "bader_charges_e": {"C1": 1.0, "O2": -1.06}, "work_function_eV": {"the_layer_alone": 6.38, "with_it": 6.38}, "wavenumbers_cm-1": "73 94 377 412 437 2010", "to_the_nearest_spectators_Å": ["C1–O(l) 2.71", "C1–O(l) 2.71", "C1–O(l) 2.89"], "structure_Å": "C1 0.00 0.00 1.48; O2 -0.63 -0.07 2.44; Ru(s) 1.15 0.12 -0.03; O(l) -1.54 -1.54 -0.13; O(l) -1.83 1.18 -0.13; O(l) 2.24 1.64 0.70"}, "run_times": ["a search for a fragment's layers with the learned potential PET-MAD (112 atoms): 3,385 s on 16 vCPUs (AMD EPYC).", "anneals by molecular dynamics, and relaxations with a learned potential, and not DFT (92 atoms): 122 s on one shared H100.", "relaxations with a learned potential, and not DFT, 2 runs (92 to 94 atoms): 1 to 2 s each on one shared H100.", "rev-vdW-DF2 relaxation of a slab in our DFT code, 10 runs (92 to 94 atoms): 61 to 675 s each on 16 vCPUs (AMD EPYC, Intel Xeon).", "rev-vdW-DF2 single point on a slab in our DFT code, with a search for lower electronic states, 4 runs (92 to 94 atoms): 49 to 970 s each on 16 vCPUs (AMD EPYC, Intel Xeon).", "a search for a fragment's poses with the learned potential PET-MAD (82 atoms): 158 s on 16 vCPUs (AMD EPYC).", "a search for a fragment's poses among spectators with the learned potential PET-MAD (94 atoms): 448 s on 16 vCPUs (Intel Xeon).", "r²SCAN+rVV10 single point on a slab in our DFT code, with a search for lower electronic states, 2 runs (92 to 94 atoms): 301 to 454 s each on 16 vCPUs (AMD EPYC, Intel Xeon).", "optB88-vdW single point on a slab in our DFT code, with a search for lower electronic states, 2 runs (92 to 94 atoms): 114 s each on 16 vCPUs (AMD EPYC, Intel Xeon).", "RPBE single point on a slab in our DFT code, with a search for lower electronic states, 2 runs (92 to 94 atoms): 83 to 109 s each on 16 vCPUs (AMD EPYC, Intel Xeon).", "rev-vdW-DF2 force constants of an adsorbate by finite differences in our DFT code (94 atoms): 1,296 s on 16 vCPUs (Intel Xeon)."]}